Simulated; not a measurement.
{"formula": "La8O8Te3Se", "space_group": "P4/mmm", "property": "lattice thermal conductivity", "of": {"temperature_K": 600}, "method": {"name": "the phonons' Boltzmann equation with three-phonon, four-phonon and isotope scattering, and wave-like tunnelling between branches, on forces from r²SCAN", "program": "The DFT code, phono3py 4.13 and FourPhonon 1.3, with our own scripts for the force constants", "known_error": "In our test of r²SCAN near 300 K on 7 crystals with such strongly damped phonons, it was typically a factor of 1.4 from the measured value, and mostly too low."}, "notes": ["Te and Se are ordered here on sites with like surroundings, over which a real sample may mix them at random. The conductivity is the ordered model's. Scattering by disorder is left out, so the disordered alloy's may be several times lower, above all where it mixes unlike masses.", "The conductivity is a mean over directions, for the perfect lattice as it is at 0 K, whether or not that survives to this temperature.", "The force constants were fitted to the forces in 64 randomly displaced supercells, with Born charges found by perturbation theory with r²SCAN.", "The strongest bonds set the cubic forces' share, which says little of a loosely held atom.", "The carriers' medians are weighted by the heat that each mode carries, and that of the free path needn't be the product of the other two. These medians follow whichever modes still carry the heat, so more scattering can raise them.", "The carriers' speed along a direction is only its part that way, and the figures that name no direction are of the mean.", "Branches are counted from the lowest at each wavevector.", "The phonons' mesh has 363 wavevectors, and a listed mode's share of the heat is that of all its equivalent wavevectors together. The modes nearest Γ also stand for the longer waves that the mesh misses, so their shares, and those of the lowest frequencies, depend on the mesh. The four-phonon rates are sampled at random, so the lifetime and share of a mode that is scattered mostly that way can be far off.", "Tunnelling between branches is in the conductivity, and is left out of the shares of the heat and of the medians.", "This cell is nearly made up of copies of a smaller one, whose branches it folds together, so tunnelling's share isn't settled. In our test, on structures that a learned potential relaxed and with its forces, practically pure MgO, Si and AlN in cells of 16 to 64 atoms got 11 to 25% less conductivity than in their own cells, and up to 22% of it counted as tunnelling, against under 1%.", "An element's sites are numbered in the order in which the structure lists them.", "Wavevectors q are in the reciprocal axes of the conventional cell.", "The values leave out spin–orbit coupling.", "The remaining notes are on the crystal's structure and ground state.", "The gap in r²SCAN is typically 20 to 30% too narrow, by our tests.", "With spin–orbit coupling a gap in r²SCAN is usually too narrow, so it needn't be nearer the real one than the gap without."], "caution": "Some of these results are doubtful; see the notes after them.", "values": {"conductivity_W_per_m_K": 2.9, "conductivity_by_axis_W_per_m_K": {"a": 3.8, "b": 3.8, "c": 1.1}, "isotopically_pure_conductivity_W_per_m_K": 2.9, "conductivity_in_100_nm_grains_W_per_m_K": 2.6, "conductivity_by_axis_within_one_100_nm_grain_W_per_m_K": {"a": 3.4, "b": 3.4, "c": 0.92}, "frequency_below_which_heat_is_carried_in_100_nm_grains_cm-1": {"50%": 79, "90%": 357}, "percent_of_heat_by_the_lowest_three_branches_in_100_nm_grains": 16, "lattice_thermal_diffusivity_mm2_per_s": 1.6, "isochoric_heat_capacity_MJ_per_m3_K": 1.82, "heat_carriers": {"median_free_path_nm": 6.0, "median_speed_km_per_s": 2.3, "median_lifetime_ps": 3.1, "percent_of_heat_capacity_that_carries_half_the_heat": 7.0}, "heat_carriers_along_the_best_direction": {"median_speed_km_per_s": 1.8, "median_lifetime_ps": 2.8, "percent_of_heat_capacity_that_carries_half_the_heat": 5.3}, "heat_carriers_along_the_worst_direction": {"median_speed_km_per_s": 1.9, "median_lifetime_ps": 9.3, "percent_of_heat_capacity_that_carries_half_the_heat": 0.19}, "frequency_below_which_heat_is_carried_cm-1": {"50%": 73, "90%": 352}, "percent_of_heat_by_frequency_cm-1": {"0 to 50": 28, "50 to 100": 38, "100 to 150": 10, "150 to 200": 2, "200 to 250": 0, "250 to 300": 1, "300 to 350": 10, "350 to 400": 6, "over 400": 5}, "percent_of_heat_by_branch": {"1": 5, "2": 8, "3": 4, "4": 7, "5": 5, "6": 8, "7 to 60": 63}, "modes_that_carry_the_most_heat": [{"branch": 6, "at": "q = (1/11, 0, 0)", "equivalent_wavevectors": 4, "frequency_cm-1": 35, "speed_km_per_s": 4.1, "lifetime_ps": 24, "percent_of_heat": 3.7}, {"branch": 4, "at": "q = (1/11, 0, 1/3)", "equivalent_wavevectors": 8, "frequency_cm-1": 29, "speed_km_per_s": 2.5, "lifetime_ps": 48, "percent_of_heat": 2.6}, {"branch": 2, "at": "q = (1/11, 1/11, 0)", "equivalent_wavevectors": 4, "frequency_cm-1": 31, "speed_km_per_s": 2.8, "lifetime_ps": 45, "percent_of_heat": 2.4}, {"branch": 5, "at": "q = (0, 0, 1/3)", "equivalent_wavevectors": 2, "frequency_cm-1": 17, "speed_km_per_s": 4.1, "lifetime_ps": 39, "percent_of_heat": 1.3}, {"branch": 7, "at": "q = (1/11, 0, 1/3)", "equivalent_wavevectors": 8, "frequency_cm-1": 38, "speed_km_per_s": 3.7, "lifetime_ps": 6.3, "percent_of_heat": 1.3}, {"branch": 2, "at": "q = (1/11, 0, 0)", "equivalent_wavevectors": 4, "frequency_cm-1": 20, "speed_km_per_s": 2.6, "lifetime_ps": 20, "percent_of_heat": 1.2}, {"branch": 1, "at": "q = (1/11, 0, 1/3)", "equivalent_wavevectors": 8, "frequency_cm-1": 19, "speed_km_per_s": 2.9, "lifetime_ps": 9.6, "percent_of_heat": 1.1}, {"branch": 7, "at": "q = (2/11, 0, 1/3)", "equivalent_wavevectors": 8, "frequency_cm-1": 55, "speed_km_per_s": 2.0, "lifetime_ps": 26, "percent_of_heat": 0.9}], "heat_capacity_weighted_anharmonic_linewidth_percent_of_frequency": 4.2, "cubic_forces_at_classical_thermal_displacements_percent_of_harmonic": 20, "four_phonon_percent_of_heat_carrying_phonons_scattering": 18, "tunnelling_percent_of_conductivity": null}, "structure": {"cell": {"a": 4.105, "c": 26.143}, "sites": [["La", "2g", 0, 0, 0.1727], ["La", "2g", 0, 0, 0.3331], ["La", "2h", 0.5, 0.5, 0.0802], ["La", "2h", 0.5, 0.5, 0.4254], ["O", "4i", 0, 0.5, 0.1264], ["O", "4i", 0, 0.5, 0.3793], ["Te", "1a", 0, 0, 0], ["Te", "2h", 0.5, 0.5, 0.2529], ["Se", "1b", 0, 0, 0.5]], "relaxed_in": "r²SCAN", "starting_structure": "a calculated one from the Materials Project"}, "ground_state": {"method": "r²SCAN", "program": "dft", "energy_above_hull_meV_per_atom": 4, "magnetic_order": "none"}, "notes_on_the_results": {"notes": ["The conductivity would be 32% higher without four-phonon scattering, and 9% lower in the relaxation-time approximation.", "Our own correction for the longest sound waves, which phono3py's mesh samples poorly, gives 5% of the conductivity.", "The grains' walls are taken to scatter every phonon. The conductivity in grains includes 0.27 W/(m K) of tunnelling, which was calculated again with the walls' scattering added to the modes' widths. The values by axis within one grain include tunnelling.", "Tunnelling isn't calculated again for the mean values without four-phonon scattering and with one isotope of each element, but is held at 0.27 W/(m K).", "By the fitted force constants, the lowest optical mode at Γ is 14 cm⁻¹, moving the atoms mostly perpendicular to c, with 77% of its kinetic energy on La (35% on La4 and 30% on La2) and 16% on Te (16% on Te2); and the lowest mode of the waves that double the cell, at Z, is 5 cm⁻¹, moving the atoms mostly perpendicular to c, with 69% of its kinetic energy on La (18% on La3 and 18% on La1) and 24% on Te (15% on Te2). Under 40 cm⁻¹ the fit can be off by tens of cm⁻¹, and can hide a weak instability. A mode can be low because its atoms are heavy, so these shares needn't show which atom is held most loosely.", "At 600 K its phonons are strongly damped. Heat then also shifts their frequencies, which is left out, and can change the value by a third or more.", "In its harmonic spectrum, by frozen waves, a mode at Γ or on the zone's boundary is too soft, beside the calculation's noise, to be sure of its frequency or that it's real."]}, "run_times": {"this_property": ["Drawing of randomly displaced supercells: 2 s on 4 vCPUs (AMD EPYC).", "r²SCAN single point, 66 runs: from 16 s (60 atoms, 6 k-points) to 45 s (100 atoms, 4 k-points) on 16 vCPUs (AMD EPYC), summing to 32 min.", "r²SCAN single point, 2 runs (60 atoms, 3 k-points): 27 s each on 4 vCPUs (AMD EPYC).", "r²SCAN DFPT permittivity and Born charges with their ground state (20 atoms, 49 k-points, further k-points of its own for the field's response): 59 s on 16 vCPUs (AMD EPYC).", "phono3py and FourPhonon, phonon Boltzmann transport with three-phonon scattering and randomly sampled four-phonon processes, after a fit of force constants to given forces (20 atoms, 363 three-phonon q-points): 6.1 min on 16 vCPUs (AMD EPYC).", "Together these used 10 vCPU-hours."]}}